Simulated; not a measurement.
{"formula": "MgCdTe2", "space_group": "R3m", "property": "point defect", "of": {"defect": "interstitial H"}, "method": {"name": "r²SCAN+rVV10 supercell at one k-point, searched from several starting structures in PBEsol, corrected for its size, and set against HSE06's band edges", "program": "VASP 6.6.1, with our DFT code for the band edges and the permittivity, and pydefect 0.10.1 for the correction", "known_error": "Hydrogen's levels were 0.07 eV from measured ones on average in eight semiconductors; formation energies were 0.5 eV off for Schottky and Frenkel pairs, nearly all in halides, and a like calculation of neutral oxygen vacancies was 0.8 eV off."}, "notes": ["Charges from +1 to −1 were calculated, in a supercell of 48 atoms whose images lie 12.1 Å apart. There, at one mean-value k-point, away from Γ, VASP relaxed twelve defect structures with PBEsol, and then, with r²SCAN+rVV10, the best at each charge that the defect held. A relaxation stops, often at its first step in the second functional, once it is predicted to gain under 4 meV more in the first or 8 meV in the second, and that gain is counted. One that runs out of steps may have up to 50 meV left. The size correction (after Kumagai and Oba) uses a static permittivity of 8.6 to 8.7 by axis.", "H₂ is taken as no richer than at 1000 K and 1 bar, and all else is at 0 K.", "Only its likeliest places were calculated, so a lower one may have been missed. Only the nearest neighbours are listed, so longer bonds may be left out.", "The remaining notes are on the crystal's structure and ground state.", "The gap in r²SCAN+rVV10 is typically 20 to 30% too narrow, by our tests.", "With spin–orbit coupling a gap in r²SCAN+rVV10 is usually too narrow, so it needn't be nearer the real one than the gap without."], "values": {"host_band_gap_eV": 2.22, "stable_charges": [1, -1], "transition_levels": [{"charges": "+1/-1", "above_valence_band_eV": 1.07, "below_conduction_band_eV": 1.15}], "formation_energy_with_fermi_level_at_valence_band_top_eV": {"+1": 0.99, "-1": 3.14}, "formation_energy_with_fermi_level_in_mid_gap_eV": 2.03, "growth_for_these_energies": {"favours_the_defect": "most", "chemical_potentials_from_elements_at_0_K_eV": {"H": -0.71}, "in_equilibrium_with": ["H₂ gas at 1000 K and 1 bar"]}}, "structure": {"cell": {"a": 4.585, "c": 22.399}, "sites": [["Mg", "3a", 0, 0, 0], ["Cd", "3a", 0, 0, 0.4986], ["Te", "3a", 0, 0, 0.3725], ["Te", "3a", 0, 0, 0.8755]], "relaxed_in": "r²SCAN+rVV10", "starting_structure": "a calculated one from the Alexandria database"}, "ground_state": {"method": "r²SCAN+rVV10", "program": "our DFT code", "energy_above_hull_meV_per_atom": 2, "magnetic_order": "none"}, "notes_on_the_results": {"notes": ["Aligned by the mean electrostatic potential, HSE06's valence-band top lies 0.25 eV below r²SCAN+rVV10's, and its conduction-band bottom 0.13 eV above r²SCAN+rVV10's, whose gap is 1.84 eV with the supercell's settings. These values leave out spin–orbit coupling, which narrows the ground state's gap by 0.26 eV. Unless it is said below, a deep level stays put while those edges move, so its depth changes by that edge's shift.", "The level (+1/−1) takes more than one electron at once (negative U), and there the charge 0 lies 0.32 eV higher with its hole self-trapped (and its self-interaction taken out).", "At a charge of +1, it has 1 Te at 1.69 Å. At a charge of −1, it has 3 Mg at 2.02 to 2.10 Å.", "The following capture's numbers are only for information, and aren't settled, since one of its two states is never stable. At a charge of 0 the defect can capture an electron from the conduction-band bottom, which frees 1.47 eV. The atoms then move, by 8.3 amu^½ Å in mass-weighted distance, and give 1.12 eV to phonons, so the emission peaks at 0.35 eV. Of that relaxation, 0.11 eV is the correction for the cell's size, mostly for the ions' polarisation beyond it. The motion and its forces are only those within the cell. By the forces that set off that motion, the phonons' mean energy is 53 meV, and so the Huang–Rhys factor is 21. That makes the band 0.57 eV wide at half its height in the cold, and 0.65 eV at 300 K. The two states' parabolas cross 0.03 eV up, which is the classical barrier to capture without light. Any error in HSE06's gap passes into these energies. This capture is at the level (0/−1), 0.75 eV above the valence-band top and 1.47 eV below the conduction-band bottom. That isn't among the levels above, since the state at a charge of 0 misses being stable by 0.32 eV where it comes nearest. In that state the hole traps itself. 34% of its orbital is on one Te, with 34% on one H nearby. The Te's 3 bonds to Mg, of 2.74 to 2.77 Å, lengthen by 0.05 Å, and its bond to Cd, of 2.81 Å, lengthens by 0.04 Å. Of the atoms that hold it, one H and one Te close from 3.24 to 2.52 Å.", "With the Fermi level at the valence-band top, the formation energy is 2.39 eV at a charge of 0. By these runs that charge is never stable."]}, "run_times": {"this_property": ["Our DFT code, r²SCAN single point, 2 runs (4 atoms): 4 s (64 k-points) and 8 s (256 k-points) on 4 vCPUs (AMD EPYC).", "Our DFT code, r²SCAN single point with band energies, 3 runs (4 atoms): from 4 s (196 k-points, bands at 4 k-points) to 11 s (64 k-points, bands at 68 k-points) on 4 vCPUs (AMD EPYC), summing to 20 s.", "Our DFT code, HSE06 single point (4 atoms, 64 k-points): 15 s on 16 vCPUs (AMD EPYC).", "Our DFT code, r²SCAN DFPT Γ-point phonons, permittivity and Born charges with their ground state (4 atoms, 108 k-points, 500-point k-mesh for the density and further k-points of its own for the field's response): 48 s on 4 vCPUs (AMD EPYC).", "pydefect, finite-size charge corrections, 17 runs: 2 to 4 s each on 4 vCPUs, summing to 41 s.", "Its runs, timed or not, include those on the perfect crystal, and any on an element, but not those behind its hull of competing phases."]}}